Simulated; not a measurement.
{"formula": "Ba4BiScTi4O15", "space_group": "Cmmm", "property": "relaxed structure and formation energy", "method": {"name": "r²SCAN", "program": "our DFT code", "known_error": "On oxides and halides in our tests, it missed measured formation enthalpies by 0.07 eV per atom and volumes by 1% on average. Its competing phases and elements may have used any of our builds. Put on one zero, their energies agreed within 0.13 meV per atom in nine of ten, but about one magnetic run in fifty ended in another state."}, "notes": ["A learned potential took the relaxation's first steps, and DFT finished it. No distortion of lower symmetry was looked for, except any that an order of spins or orbitals brings, so the crystal may be unstable against one.", "The values with spin–orbit coupling rest on a further run, with no atom moved. All the others leave it out. In our tests on six compounds, our DFT code and VASP differed by 0.01 eV per atom on average in the coupling's effect on the formation energy.", "The hull is built from a list of measured and predicted phases of these elements, in the same method. Most of those were relaxed by a learned potential and then loosely by DFT, which in a few left the potential's cell as it was.", "In our tests the cohesive energies of 22 transition metals missed by 0.4 eV per atom on average, and a compound carries its elements' errors in proportion.", "Without spin–orbit coupling, which lowers free atoms of Tl, Pb, Bi and Po, the cohesive energy is too high.", "A label such as Ba1 counts that element's sites, in the structure's order.", "Our list of phases has no other structure of this formula, so none was compared.", "The relaxed crystal is itself among the listed phases, one from the Materials Project.", "With spin–orbit coupling a gap in r²SCAN is usually too narrow, so it needn't be nearer the real one than the gap without."], "caution": "Some of these results are doubtful; see the notes after them.", "structure": {"cell": {"a": 5.685, "b": 28.191, "c": 4.002}, "sites": [["Ba", "4i", 0, 0.2001, 0], ["Ba", "4i", 0, 0.3998, 0], ["Bi", "2a", 0, 0, 0], ["Sc", "2c", 0.5, 0, 0.5], ["Ti", "4j", 0, 0.0996, 0.5], ["Ti", "4j", 0, 0.3, 0.5], ["O", "2b", 0.5, 0, 0], ["O", "4f", 0.25, 0.25, 0.5], ["O", "4i", 0, 0.0979, 0], ["O", "4i", 0, 0.2999, 0], ["O", "8q", 0.2292, 0.0499, 0.5], ["O", "8q", 0.2476, 0.35, 0.5]], "relaxed_in": "r²SCAN", "before_relaxation": {"source": "a calculated one from the Alexandria database", "space_group": "Cmmm", "cell": {"a": 5.741, "b": 28.461, "c": 4.042}, "sites": [["Ba", "4i", 0, 0.2, 0], ["Ba", "4i", 0, 0.3998, 0], ["Bi", "2a", 0, 0, 0], ["Sc", "2c", 0.5, 0, 0.5], ["Ti", "4j", 0, 0.0994, 0.5], ["Ti", "4j", 0, 0.3001, 0.5], ["O", "2b", 0.5, 0, 0], ["O", "4f", 0.25, 0.25, 0.5], ["O", "4i", 0, 0.0977, 0], ["O", "4i", 0, 0.2999, 0], ["O", "8q", 0.2295, 0.0498, 0.5], ["O", "8q", 0.2477, 0.3501, 0.5]]}}, "values": {"formation_energy_eV_per_atom": -3.185, "energy_above_hull_meV_per_atom": 55, "cohesive_energy_eV_per_atom": 6.22, "band_gap_eV": 2.4, "density_g_per_cm3": 6.39, "volume_Å3_per_atom": 12.83, "magnetic_order": "none", "formation_energy_with_spin_orbit_eV_per_atom": -3.166, "band_gap_with_spin_orbit_eV": 1.94, "dimensions_of_bonding": 3, "is_polar": false, "nearest_neighbours_Å": {"Ti–O": 1.91, "Sc–O": 2.0, "Bi–O": 2.76, "Ba–O": 2.81}, "neighbours": {"Ba1 and Ba2": "12 O at 2.81 to 2.90 Å [BaO₁₂ cuboctahedron]", "Bi": "12 O (2 at 2.76, 8 at 2.77 and 2 at 2.84 Å) [BiO₁₂ cuboctahedron]", "Sc": "6 O (2 at 2.00 and 4 at 2.09 Å) [ScO₆ octahedron, angles 85 to 95°]", "Ti1 and Ti2": "6 O at 1.91 to 2.02 Å [TiO₆ octahedron]", "O1": "2 Sc at 2.00 Å (180° apart), 2 Ba at 2.82 Å and 2 Bi at 2.84 Å", "O2, O4 and O6": "2 Ti at 1.99 to 2.02 Å (180° apart) and 4 Ba at 2.81 to 2.84 Å", "O3": "2 Ti at 2.00 Å (177° apart), 1 Bi at 2.76 Å and 3 Ba (2 at 2.84 and 1 at 2.88 Å)", "O5": "1 Ti at 1.91 Å, 1 Sc at 2.09 Å (Ti–O–Sc 175°), 2 Bi at 2.77 Å and 2 Ba at 2.90 Å"}, "shortest_distances_of_other_pairs_Å": {"Bi–Ti": 3.45, "Ba–Ti": 3.45, "Ba–Sc": 3.46, "Bi–Sc": 3.48, "Sc–Ti": 4.0, "Ba–Ba": 4.0}, "lowest_mixture_of_other_formulas": [{"formula": "BaTiO3", "space_group": "R3m", "share_of_atoms": 0.8, "formation_energy_eV_per_atom": -3.408, "structure_is_from": "the Materials Project"}, {"formula": "Bi2O3", "space_group": "P2_1/c", "share_of_atoms": 0.1, "formation_energy_eV_per_atom": -1.284, "structure_is_from": "the Materials Project"}, {"formula": "Sc2O3", "space_group": "Ia-3", "share_of_atoms": 0.1, "formation_energy_eV_per_atom": -3.857, "structure_is_from": "the Materials Project"}], "energy_above_that_mixture_meV_per_atom": 55}, "notes_on_the_results": {"notes": ["Through its 12 O, Ba1 shares faces with 6 Ba and 8 Ti, and corners with 11 Ba and 1 Bi. Through its 12 O, Ba2 shares faces with 4 Ba, 2 Bi, 2 Sc and 6 Ti, and corners with 8 Ba and 4 Bi. Through its 12 O, Bi shares faces with 4 Ba, 2 Bi, 4 Sc and 4 Ti, and corners with 10 Ba and 2 Bi. Through its 6 O, Sc shares faces with 4 Ba and 4 Bi, and corners with 2 Sc (Sc–O–Sc 180°) and 4 Ti. Through its 6 O, Ti1 shares faces with 6 Ba and 2 Bi, and corners with 2 Sc and 4 Ti (Ti–O–Ti 177 to 180°). Through its 6 O, Ti2 shares faces with 8 Ba, and corners with 6 Ti (Ti–O–Ti 180°).", "The formation energy is relative to bcc Ba, rhombohedral Bi, hcp Sc (ferromagnetic in r²SCAN, unlike the real metal; the moments lower that metal by about 40 meV per Sc atom), ω-Ti (lower in r²SCAN than its usual form) and O₂ molecules.", "No moments survive from a start with parallel spins.", "Whether the band gap is direct is left open, since the calculated cell is nearly 5 copies of a smaller one, whose bands it folds together.", "Without spin–orbit coupling, a wide gap in r²SCAN of an oxide of Bi is typically within about 10% of the measured edge of absorption."]}, "run_times": {"relaxation_and_ground_state": ["The learned potential PET-MAD, first guess at the structure, which DFT may not use (25 atoms): 13 s on 4 vCPUs (Intel Xeon).", "Our DFT code, r²SCAN single point, 3 runs (25 atoms): from 15 s (25 k-points) to 40 s (112 k-points) on 4 vCPUs, summing to 79 s.", "Our DFT code, r²SCAN relaxation (25 atoms, 30 k-points, 7 steps): 14 s on 16 vCPUs (AMD EPYC).", "Our DFT code, r²SCAN single point with band energies, 2 runs (25 atoms, 30 k-points): 10 s (bands at 26 k-points) and 12 s (bands at 53 k-points) on 16 vCPUs (AMD EPYC).", "Our DFT code, r²SCAN+SOC single point with band energies, 2 runs (25 atoms, 25 k-points): 17 s (bands at 10 k-points) and 23 s (with a search for the band edges over many further k-points) on 16 vCPUs (AMD EPYC).", "Together these used 26 vCPU-minutes."]}}